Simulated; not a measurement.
{"formula": "KSbO3", "space_group": "R-3", "property": "infrared spectrum", "method": {"name": "r²SCAN, from the harmonic vibrations at Γ and the Born charges", "program": "dft", "known_error": "In our tests of r²SCAN on 200 measured infrared and Raman lines of 41 crystals, half of the frequencies were within 1.6% and nine in ten within 7%, soft ones worst, but no intensity was compared with a measurement."}, "notes": ["By symmetry, the optical modes are 5Ag + 5Eg, seen in Raman spectra alone; and 4Au + 4Eu, seen in infrared spectra alone.", "Only a few kinds of bond are examined in naming a mode's motion, so it may also stretch others.", "The lines are at their harmonic, transverse frequencies. Stability away from Γ wasn't calculated. Intensities are areas, averaged over directions and for a mole of the formula as it's written. A relative one has the largest as 100, and is null where symmetry forbids the line. Brackets give the direction of the field that is absorbed. Only the main shares of the kinetic energy are given.", "The values leave out spin–orbit coupling.", "The remaining notes are on the crystal's structure and ground state.", "A real form can lie above another if it is made at high pressure or temperature. DFT can also misrank two forms, as r²SCAN puts rutile above anatase, and hcp Co above bcc.", "The gap in r²SCAN is typically 20 to 30% too narrow, by our tests."], "caution": "The crystal's structure or ground state is in some doubt; see the notes after the results.", "values": {"infrared_active_lines": 8, "strongest_line_cm-1": 494, "its_intensity_km_per_mol": 921, "total_intensity_km_per_mol": 2515, "highest_polar_longitudinal_frequency_cm-1": 671, "lines": [{"frequency_cm-1": 132, "symmetry": "Eu (⊥ c)", "relative_intensity": 5, "raman_active": false, "kinetic_energy": "K 81%, Sb 15%"}, {"frequency_cm-1": 142, "symmetry": "Ag", "relative_intensity": null, "raman_active": true, "kinetic_energy": "K 81%"}, {"frequency_cm-1": 157, "symmetry": "Au (∥ c)", "relative_intensity": 8, "raman_active": false, "kinetic_energy": "K 67%, O 26%"}, {"frequency_cm-1": 160, "symmetry": "Eg", "relative_intensity": null, "raman_active": true, "kinetic_energy": "K 96%"}, {"frequency_cm-1": 170, "symmetry": "Ag", "relative_intensity": null, "raman_active": true, "kinetic_energy": "Sb 82%"}, {"frequency_cm-1": 209, "symmetry": "Eg", "relative_intensity": null, "raman_active": true, "kinetic_energy": "O 96%"}, {"frequency_cm-1": 256, "symmetry": "Ag", "relative_intensity": null, "raman_active": true, "kinetic_energy": "O 95%"}, {"frequency_cm-1": 273, "symmetry": "Au (∥ c)", "relative_intensity": 0, "raman_active": false, "kinetic_energy": "O 78%"}, {"frequency_cm-1": 305, "symmetry": "Eu (⊥ c)", "relative_intensity": 59, "raman_active": false, "kinetic_energy": "O 87%"}, {"frequency_cm-1": 307, "symmetry": "Eg", "relative_intensity": null, "raman_active": true, "kinetic_energy": "Sb 95%"}, {"frequency_cm-1": 475, "symmetry": "Eg", "relative_intensity": null, "raman_active": true, "kinetic_energy": "O 100%", "motion": "stretches Sb–O"}, {"frequency_cm-1": 494, "symmetry": "Eu (⊥ c)", "relative_intensity": 100, "raman_active": false, "kinetic_energy": "O 90%", "motion": "stretches Sb–O"}, {"frequency_cm-1": 538, "symmetry": "Eu (⊥ c)", "relative_intensity": 57, "raman_active": false, "kinetic_energy": "O 96%", "motion": "stretches Sb–O"}, {"frequency_cm-1": 582, "symmetry": "Au (∥ c)", "relative_intensity": 42, "raman_active": false, "kinetic_energy": "O 73%, Sb 27%", "motion": "stretches Sb–O"}, {"frequency_cm-1": 597, "symmetry": "Ag", "relative_intensity": null, "raman_active": true, "kinetic_energy": "O 96%", "motion": "stretches Sb–O"}, {"frequency_cm-1": 653, "symmetry": "Eg", "relative_intensity": null, "raman_active": true, "kinetic_energy": "O 97%", "motion": "stretches Sb–O"}, {"frequency_cm-1": 653, "symmetry": "Au (∥ c)", "relative_intensity": 1, "raman_active": false, "kinetic_energy": "O 100%", "motion": "stretches Sb–O"}, {"frequency_cm-1": 656, "symmetry": "Ag", "relative_intensity": null, "raman_active": true, "kinetic_energy": "O 100%", "motion": "stretches Sb–O"}]}, "structure": {"cell": {"a": 5.397, "c": 18.313}, "sites": [["K", "6c", 0, 0, 0.1416], ["Sb", "6c", 0, 0, 0.336], ["O", "18f", 0.0049, 0.4, 0.9379]], "relaxed_in": "r²SCAN", "starting_structure": "a calculated one from the Materials Project"}, "ground_state": {"method": "r²SCAN", "program": "dft", "energy_above_hull_meV_per_atom": 6, "magnetic_order": "none"}, "notes_on_the_results": {"notes": ["The Born charges, as means over directions and each element's atoms, are 1.24 for K, 4.15 for Sb and −1.80 for O. A line's dipole needn't follow from the mean Born charges, since their principal values run from 2.67 to 4.90 for Sb and from −2.58 to −1.19 for O.", "The remaining notes are on the crystal's structure and ground state.", "The crystal lies 6 meV per atom above another structure of this formula, a measured one (COD 1011292) in space group Pn-3."]}, "run_times": {"this_property": ["r²SCAN DFPT Γ-point phonons, permittivity and Born charges with their ground state (10 atoms, 81 k-points, further k-points of its own for the field's response): 17 s on 16 vCPUs (AMD EPYC)."]}}